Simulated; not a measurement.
{"formula": "FeTiO3", "space_group": "R-3", "property": "relaxed structure and ground state", "method": {"name": "r²SCANh", "program": "dft", "in_general": "The crystal is relaxed with density functional theory in a plane-wave PAW code, using r²SCANh, a hybrid of r²SCAN with a tenth of exact exchange, with spin. DFT starts from a learned potential's guess (PET-MAD or PET-OMat) where that lies near the starting structure, and from the starting structure too where the guess goes far. A few collinear magnetic orders are tried wherever a moment survives, and the relaxation keeps the starting symmetry unless such an order lowers it. All this is at 0 K, for perfectly ordered crystals, without zero-point energy, spin–orbit coupling, a Hubbard U or long-range dispersion forces. Here r²SCAN relaxes each crystal first and searches its magnetic orders. r²SCANh then relaxes it again on a coarser k-mesh, and its energy is corrected to the usual mesh by the change that r²SCAN shows between the two. That leaves an error of about 2 meV per atom in an insulator, and up to 20 in a metal. Where both functionals give a crystal no moments and a gap of over 0.15 eV, and r²SCAN shows that the coarser mesh displaces its structure, that is corrected in the same way."}, "caution": "Some of these results are doubtful; see the notes after them.", "values": {"volume_Å3_per_atom": 10.41, "density_g_per_cm3": 4.84, "band_gap_eV": 1.66, "least_direct_gap_eV": 1.71, "magnetic_order": "antiferromagnetic", "net_spin_moment_μB_per_formula_unit": 0.0, "largest_atomic_spin_moment_μB": 3.42}, "structure": {"cell": {"a": 5.065, "c": 14.055}, "sites": [["Fe", "6c", 0, 0, 0.1461], ["Ti", "6c", 0, 0, 0.354], ["O", "18f", 0.0163, 0.3718, 0.9216]], "relaxed_in": "r²SCANh", "starting_structure": "a measured one from the Crystallography Open Database", "before_relaxation": {"space_group": "R-3", "cell": {"a": 5.088, "c": 14.091}, "sites": [["Fe", "6c", 0, 0, 0.1446], ["Ti", "6c", 0, 0, 0.3536], ["O", "18f", 0.0162, 0.373, 0.9217]]}}, "measured": ["Measured at an unlisted temperature: a = 5.088 Å and c = 14.091 Å (Yamanaka et al., Physics and Chemistry of Minerals, 2007; COD 9010912). The relaxed volume is 1.2% smaller. In the measured cell, the relaxed fractional coordinates put every atom within 0.03 Å of its measured place."], "notes_on_the_results": {"notes": ["Relaxed FeTiO₃: space group R-3, 10 atoms in the primitive cell, 10.41 Å³ per atom, 4.84 g/cm³", "Neighbours: Fe has 6 O (3 at 2.07 and 3 at 2.18 Å) [FeO₆ octahedron, angles 76 to 101°]. Ti has 6 O (3 at 1.87 and 3 at 2.09 Å) [TiO₆ octahedron, uneven bonds, angles 80 to 103°]. O has 2 Ti at 1.87 and 2.09 Å and 2 Fe at 2.07 and 2.18 Å. The shortest Fe–Ti distance is 2.92 Å, Fe–Fe 2.98 Å and Ti–Ti 2.98 Å.", "Formation energy: −2.651 eV per atom, from ferromagnetic bcc Fe (space group Im-3m), hcp Ti (space group P6_3/mmc) and O₂ molecules.", "Magnetism: antiferromagnetic, with no net moment. Spins are parallel out to 2.98 Å, and opposed in all of the Fe–Fe pairs at 4.11 Å and in none at 5.07 Å. The spins form alternating (001) layers, 4.7 Å apart. The moments within atomic spheres, whose radii are about 0.4 of each atom's shortest bond and so grow with it, are Fe ±3.41, Ti ±0.04, O ±0.06 μB. r²SCAN searched the magnetic orders from ten collinear starts, and its best with opposed spins was then relaxed in r²SCANh, as were parallel spins. In r²SCANh it lies 1.7 meV per Fe below them. In r²SCAN itself, the best order with opposed spins lies 24 meV per Fe above parallel spins.", "This state strains the crystal by up to 1.5% and shifts atoms by up to 0.05 Å, which is averaged out in the structure above. Before that averaging, half of Fe has 6 O at 2.00 to 2.23 Å and half has 6 O at 2.03 to 2.24 Å.", "r²SCAN had relaxed the crystal to 10.26 Å³ per atom.", "The first relaxation, in r²SCAN, ended with no gap, so r²SCANh was also started from the starting structure. That start ended within 4 meV per atom of the first, which is too near to rank them on these k-meshes. The first one's result is given.", "Band gap (r²SCANh): 1.66 eV, indirect. The least direct gap is 1.71 eV. That is in the zone of the magnetic cell, which is twice as large as the crystal's primitive cell and folds its bands. On this structure r²SCAN's gap is 0.47 eV, and its least direct gap is 0.55 eV."]}, "run_times": {"this_calculation": ["r²SCAN single point, 16 runs (10 atoms): from 3 s (6×6×6 k-mesh, light settings) to 66 s (128 k-points, spin-polarised) on 4 vCPUs, summing to 7.4 min.", "r²SCAN single point, 29 runs (spin-polarised): from 4 s (20 atoms, 100 k-points, light settings) to 6.3 min (20 atoms, 192 k-points) on 16 vCPUs, summing to 27 min.", "r²SCAN relaxation, with its SCF unconverged (10 atoms, 432 k-points, spin-polarised, 1 step): 39 s on 16 vCPUs (AMD EPYC).", "r²SCAN relaxation, 3 runs (spin-polarised): from 37 s (20 atoms, 108 k-points, 6 steps) to 2.2 min (10 atoms, 432 k-points, 8 steps) on 16 vCPUs (AMD EPYC), summing to 4.5 min.", "r²SCAN+U single point, 13 runs: from 3 s (10 atoms, 4×4×4 k-mesh, light settings) to 49 s (20 atoms, 32 k-points, spin-polarised, light settings) on 4 vCPUs (AMD EPYC), summing to 4.9 min.", "r²SCAN+U single point, 5 runs (spin-polarised): from 19 s (40 atoms, 16 k-points, light settings) to 14 min (40 atoms, 128 k-points) on 16 vCPUs, summing to 18 min.", "r²SCAN+U search for the lowest filling of the orbitals, 2 runs (10 atoms, 3×3×3 k-mesh, spin-polarised, light settings): 7 to 62 s each on 4 vCPUs (AMD EPYC).", "r²SCANh single point, 11 runs (spin-polarised): from 64 s (10 atoms, 128 k-points) to 1.8 h (20 atoms, 64 k-points) on 16 vCPUs, summing to 3.7 h.", "PBEsol+U single point, 12 runs (spin-polarised): from 3 s (10 atoms, 3×3×3 k-mesh) to 54 s (10 atoms, 25 k-points) on 4 vCPUs, summing to 3.4 min.", "PBEsol+U search for the lowest filling of the orbitals, 5 runs (spin-polarised, light settings): from 43 s (10 atoms, 3×3×3 k-mesh) to 4.3 min (20 atoms, 18 k-points) on 4 vCPUs, summing to 11 min.", "r²SCANh relaxation, 5 runs (spin-polarised): from 13 min (10 atoms, 128 k-points, 7 steps) to 3.9 h (20 atoms, 64 k-points, 11 steps) on 16 vCPUs, summing to 8.6 h.", "r²SCANh relaxation, with its SCF unconverged (20 atoms, 64 k-points, spin-polarised): 5.8 min on 16 vCPUs (Intel Xeon).", "r²SCAN single point with band energies, 3 runs (20 atoms, 480 k-points, spin-polarised): from 1.8 min (bands at 30 k-points) to 4.9 min (bands at 346 k-points) on 16 vCPUs, summing to 8.8 min.", "r²SCANh single point with band energies (20 atoms, 32 k-points, bands at 1 k-point, spin-polarised): 4.0 min on 16 vCPUs (AMD EPYC).", "Together these used 217 vCPU-hours."]}}